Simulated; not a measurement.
{"formula": "Co(NO3)2·2H2O", "space_group": "P2_1/c", "property": "Bader charges", "method": {"name": "r²SCAN+U+rVV10 (U = 2.3 eV on Co), with Bader's analysis of the density", "program": "our DFT code", "known_error": "In our tests on over 100 crystals, our DFT code's and VASP's mean charges of an element differed by 0.01 e in the median, and by about 0.3 e at most, in perchlorates, where our DFT code's match a calculation with all the electrons."}, "notes": ["Sites are numbered by element in the order of the structure's list, and are given only where an element's atoms differ by 0.05 e or more.", "A Bader charge is not an oxidation state: in a salt it's usually smaller, and in an alloy it also counts how the atoms share the space.", "Our own script averages the atoms' charges, and gives any maximum of the density on a bond between two like atoms of a non-metal or metalloid to those atoms.", "The remaining notes are on the crystal's structure and ground state.", "In our tests on oxides, the gap in r²SCAN with a U missed measured ones by 0.5 eV on average, and was about as often too wide as too narrow.", "r²SCAN+U+rVV10 can choose the wrong magnetic order, or give one to a crystal that really has none."], "structure": {"cell": {"a": 5.59, "b": 8.491, "c": 7.953, "beta": 132.28}, "sites": [["Co", "2a", 0, 0, 0], ["N", "4e", 0.0843, 0.1999, 0.3475], ["H", "4e", 0.3705, -0.0128, 0.7788], ["H", "4e", 0.4648, 0.6112, 0.1677], ["O", "4e", 0.0418, 0.5728, 0.267], ["O", "4e", 0.0493, 0.7387, 0.5894], ["O", "4e", 0.3232, 0.242, 0.8939], ["O", "4e", 0.4909, 0.0119, 0.2552]], "relaxed_in": "r²SCAN+U+rVV10 (U = 2.3 eV on Co)", "starting_structure": "a calculated one from the Materials Project"}, "values": {"mean_charges_e": {"Co": 1.49, "N": 0.91, "H": 0.64, "O": -0.73}, "charges_of_unlike_sites_e": {"O1": -0.62, "O2": -0.59, "O3": -0.5, "O4": -1.22}, "mean_basin_volumes_Å3": {"Co": 9.1, "N": 5.6, "H": 1.9, "O": 14.0}}, "ground_state": {"method": "r²SCAN+U+rVV10", "program": "our DFT code", "energy_above_hull_meV_per_atom": 0, "magnetic_order": "antiferromagnetic"}, "run_times": {"this_property": ["Our DFT code, r²SCAN+U+rVV10 single point with Bader charges (30 atoms, 150 k-points, spin-polarised): 71 s on 16 vCPUs (AMD EPYC)."]}}